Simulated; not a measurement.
{"material": "CuPd(110) on TiO₂-ended SrTiO₃(001) (cubic perovskite structure)", "family": "metal films on oxides and halides", "design": {"metal": "CuPd(110)", "substrate": "SrTiO3(001):TiO2"}, "interface": "CuPd(110) on TiO₂-ended SrTiO₃(001) (cubic perovskite structure)", "metal_structure": "caesium chloride", "model": "A clean film on a clean face, at 0 K. It is strained to a common cell with at least six of its atoms to a layer, and never to a smaller one or a multiple of that, even where the two lattices match, so it usually meets the face at many different sites. The work of adhesion is the work to part them, or twice the metal's surface energy if that is less. The contact angle follows from it by the Young–Dupré equation.", "method": "r²SCAN+rVV10 with PAW at 450 eV, in the DFT code. The learned potential PET-MAD searched for the face's reconstruction and the film's placing, and DFT relaxed the lowest that it found, with the ceramic's lower half held and the film's outer layers rigid. There is no dipole correction. Each material's crystal and surface energy, and an insulator's band edges, were calculated once beforehand, and aren't among this design's timed runs.", "check_against_measurements": {"summary": "The work of adhesion was compared with published wetting, mostly read at second hand (Harding 1970, Ogino 1973, Li 1992, Gladkikh 2015, and others). Nearly all is of liquid drops, whose works were divided by 0.78, the median ratio of the liquids' measured tensions to the calculated surface energies. On 46 pairs, changes were 0.73 J/m² off, against 0.84 for predicting none, but changes of substrate alone were no better than predicting none, and Fe, Co and Ni on silica came out about 1 J/m² too low. So the least change is supported only for a change of metal. A single contact angle, fitted to all pairs, does better, at 0.60. Pairs that reacted in the laboratory were left out, though some are allowed here, such as Ti on MgO. The angle was not scored, and the height and the barrier are unchecked. Three pairs that were found later, on Y₂O₃ and BaTiO₃, were missed by 0.4 to 0.6 J/m², and leave those figures nearly as they are. Only 16 of the listed crystals were compared, so the rest are unchecked, as are films of Sb, Bi and compounds.", "properties": {"work of adhesion": {"bar": "missed, with an error in a change of 0.73 J/m² where at most 0.45 was allowed, and 73% of signs right where 80% were needed", "least_change_taken_as_resolved": "0.8 J/m²"}}, "failed": {"a work of adhesion's change between two substrates": "an error in a change of 0.68 J/m², against a bar of 0.45 and 0.60 for predicting no change"}}, "warnings": ["A barrier below about 1 eV may be no barrier at all, since r²SCAN's Fermi level stops near its own conduction edge, which lies up to 0.8 eV below HSE06's.", "There is no Hubbard U, and no spin unless the metal is a magnet, so electrons that pass to the oxide's cations are poorly described.", "The film is perfectly ordered, and none of its elements is let gather at a face. Its contact angle is only formal."], "work_of_adhesion_J_per_m2": 1.39, "work_to_part_J_per_m2": 1.39, "work_to_part_before_sides_relax_J_per_m2": 1.65, "work_to_part_by_PET_MAD_J_per_m2": 0.88, "given_back_as_sides_relax_J_per_m2": {"film": 0.13, "ceramic": 0.14}, "contact_angle_degrees": 107, "metal_surface_energy_J_per_m2": 1.95, "ceramic_surface_energy_mean_of_both_faces_J_per_m2": 1.43, "first_layer_above_highest_ceramic_atom_angstrom": 2.11, "first_layer_to_nearest_ceramic_atom": {"Cu–Sr": {"least_angstrom": 4.12, "mean_angstrom": 4.39, "film_atoms": 6, "film_atoms_near_the_least": 4, "near_means_within_angstrom": 0.35}, "Cu–O": {"least_angstrom": 2.06, "mean_angstrom": 2.32, "film_atoms": 6, "film_atoms_near_the_least": 4, "near_means_within_angstrom": 0.35}, "Cu–Ti": {"least_angstrom": 2.6, "mean_angstrom": 2.79, "film_atoms": 6, "film_atoms_near_the_least": 6, "near_means_within_angstrom": 0.35}, "Pd–Sr": {"least_angstrom": 4.23, "mean_angstrom": 4.47, "film_atoms": 6, "film_atoms_near_the_least": 4, "near_means_within_angstrom": 0.35}, "Pd–O": {"least_angstrom": 2.25, "mean_angstrom": 2.61, "film_atoms": 6, "film_atoms_near_the_least": 3, "near_means_within_angstrom": 0.35}, "Pd–Ti": {"least_angstrom": 2.6, "mean_angstrom": 2.88, "film_atoms": 6, "film_atoms_near_the_least": 4, "near_means_within_angstrom": 0.35}}, "in_the_top_angstrom_of_a_cell_of_the_bare_face": "2 O and 1 Ti", "area_angstrom2": 75.9, "film_principal_strains": [0.0388, -0.0206], "angle_as_laid_between_film_shortest_in_plane_bond_and_face_shortest_repeat_degrees": 7.1, "k_mesh": [3, 3, 1], "electron_barrier_with_HSE06_edges_eV": 0.57, "ceramic_HSE06_gap_on_its_mesh_eV": 3.36, "barrier_range_over_the_middle_atoms_eV": 0.24, "barrier_definition": "The bulk's HSE06 conduction edge, lined up on the electrostatic potential at the slab's middle atoms, less the slab's r²SCAN+rVV10 Fermi level. The range is the span of those atoms' line-ups. That span is between single sites of a thin, relaxed slab, and isn't the mean's error. In 173 test designs the innermost atoms alone moved the mean by at most about 0.25 eV.", "bulk_HSE06_and_r2SCAN_edges_seconds_on_16_CPUs": 19, "crystals": ["CuPd is indexed in Pm-3m, with a = 2.966 Å, as DFT relaxed it. It started from the Crystallography Open Database's entry 9008813, which PET-MAD relaxed first."], "structure_relaxed_by_PET_MAD": {"cell_angstrom": [[3.897, 7.794, 0.0], [-7.794, 3.897, 0.0], [0.0, 0.0, 29.398]], "elements": ["Sr", "Sr", "Sr", "Sr", "Sr", "O", "O", "O", "O", "O", "Ti", "Ti", "Ti", "Ti", "Ti", "O", "O", "O", "O", "O", "O", "O", "O", "O", "O", "Sr", "Sr", "Sr", "Sr", "Sr", "O", "O", "O", "O", "O", "Ti", "Ti", "Ti", "Ti", "Ti", "O", "O", "O", "O", "O", "O", "O", "O", "O", "O", "Sr", "Sr", "Sr", "Sr", "Sr", "O", "O", "O", "O", "O", "Ti", "Ti", "Ti", "Ti", "Ti", "O", "O", "O", "O", "O", "O", "O", "O", "O", "O", "Pd", "Pd", "Pd", "Pd", "Pd", "Pd", "Cu", "Cu", "Cu", "Cu", "Cu", "Cu", "Pd", "Pd", "Pd", "Pd", "Pd", "Pd", "Cu", "Cu", "Cu", "Cu", "Cu", "Cu", "Pd", "Pd", "Pd", "Pd", "Pd", "Pd", "Cu", "Cu", "Cu", "Cu", "Cu", "Cu", "Pd", "Pd", "Pd", "Pd", "Pd", "Pd", "Cu", "Cu", "Cu", "Cu", "Cu", "Cu"], "positions_angstrom": [[-3.896, 3.898, 5.688], [-3.896, 7.795, 5.688], [-7.793, 3.898, 5.688], [0.001, 3.898, 5.688], [0.001, 7.795, 5.688], [-1.949, 5.846, 5.5], [-1.949, 9.743, 5.5], [-5.846, 5.846, 5.5], [1.948, 5.846, 5.5], [-1.949, 1.948, 5.5], [-1.947, 5.846, 7.4], [-1.947, 9.743, 7.4], [-5.844, 5.846, 7.4], [1.95, 5.846, 7.4], [-1.947, 1.949, 7.4], [-3.897, 5.846, 7.446], [-3.897, 9.743, 7.446], [0.0, 1.949, 7.446], [0.0, 5.846, 7.446], [-3.897, 1.949, 7.446], [-1.947, 3.897, 7.447], [-1.947, 7.794, 7.447], [-5.844, 3.897, 7.447], [-5.844, 7.794, 7.447], [1.95, 7.794, 7.447], [-3.897, 3.897, 9.417], [-3.897, 7.794, 9.417], [0.0, 0.0, 9.417], [0.0, 3.897, 9.417], [0.0, 7.794, 9.417], [-1.949, 5.846, 9.417], [-1.949, 9.743, 9.417], [-5.846, 5.846, 9.417], [1.948, 5.846, 9.417], [-1.949, 1.948, 9.417], [-1.959, 5.832, 11.322], [-1.958, 9.737, 11.338], [-5.861, 5.838, 11.331], [1.929, 5.835, 11.334], [-1.97, 1.946, 11.32], [-3.884, 5.849, 11.39], [-3.888, 9.75, 11.416], [0.006, 1.96, 11.393], [0.003, 5.863, 11.337], [-3.881, 1.947, 11.331], [-1.935, 3.903, 11.356], [-1.944, 7.8, 11.396], [-5.835, 3.91, 11.363], [1.96, 3.901, 11.358], [1.967, 7.802, 11.396], [-3.909, 3.893, 13.367], [-3.908, 7.774, 13.348], [-3.897, 11.698, 13.348], [-0.006, 3.892, 13.353], [-0.004, 7.782, 13.336], [-1.886, 5.803, 13.348], [-1.831, 9.798, 13.322], [-5.836, 5.866, 13.353], [1.852, 5.808, 13.328], [-2.002, 2.009, 13.349], [-1.965, 5.817, 15.217], [-1.996, 9.692, 15.199], [-5.864, 5.835, 15.239], [1.972, 5.851, 15.206], [-1.962, 1.947, 15.212], [-3.88, 5.767, 15.27], [-3.878, 9.758, 15.061], [0.005, 2.076, 15.267], [0.049, 5.78, 15.411], [-3.912, 2.061, 15.407], [-1.93, 3.916, 15.306], [-1.921, 7.789, 15.167], [-5.987, 3.924, 15.336], [2.121, 3.915, 15.359], [1.958, 7.831, 15.184], [-2.639, 9.11, 17.716], [-0.528, 13.132, 17.546], [-5.125, 10.487, 17.68], [-3.35, 14.229, 17.55], [-7.785, 11.74, 17.65], [-5.839, 15.626, 17.562], [-2.736, 11.688, 17.316], [-5.032, 7.875, 17.33], [-5.562, 13.0, 17.757], [-7.513, 9.186, 17.401], [-8.073, 14.294, 17.382], [-10.007, 10.473, 17.738], [-1.565, 11.128, 19.573], [-3.639, 7.254, 19.669], [-4.094, 12.392, 19.674], [-6.179, 8.516, 19.575], [-6.857, 13.769, 19.708], [-8.676, 9.785, 19.707], [-3.89, 9.811, 19.766], [-1.921, 13.716, 19.629], [-6.45, 11.157, 19.721], [-4.551, 14.976, 19.689], [-9.085, 12.366, 19.732], [-7.095, 16.348, 19.688], [-2.46, 9.392, 21.801], [-0.512, 13.29, 21.801], [-5.058, 10.692, 21.801], [-3.11, 14.589, 21.801], [-7.656, 11.99, 21.801], [-5.708, 15.888, 21.801], [-2.785, 11.99, 21.801], [-4.733, 8.093, 21.801], [-5.383, 13.29, 21.801], [-7.331, 9.392, 21.801], [-7.981, 14.588, 21.801], [-9.929, 10.691, 21.801], [-1.486, 11.341, 23.898], [-3.434, 7.444, 23.898], [-4.084, 12.64, 23.898], [-6.032, 8.743, 23.898], [-6.682, 13.939, 23.898], [-8.63, 10.042, 23.898], [-3.759, 10.042, 23.898], [-1.81, 13.939, 23.898], [-6.357, 11.341, 23.898], [-4.409, 15.238, 23.898], [-8.955, 12.64, 23.898], [-7.007, 16.537, 23.898]]}, "structure_relaxed_by_DFT": {"cell_angstrom": [[3.897, 7.794, 0.0], [-7.794, 3.897, 0.0], [0.0, 0.0, 29.398]], "elements": ["Sr", "Sr", "Sr", "Sr", "Sr", "O", "O", "O", "O", "O", "Ti", "Ti", "Ti", "Ti", "Ti", "O", "O", "O", "O", "O", "O", "O", "O", "O", "O", "Sr", "Sr", "Sr", "Sr", "Sr", "O", "O", "O", "O", "O", "Ti", "Ti", "Ti", "Ti", "Ti", "O", "O", "O", "O", "O", "O", "O", "O", "O", "O", "Sr", "Sr", "Sr", "Sr", "Sr", "O", "O", "O", "O", "O", "Ti", "Ti", "Ti", "Ti", "Ti", "O", "O", "O", "O", "O", "O", "O", "O", "O", "O", "Pd", "Pd", "Pd", "Pd", "Pd", "Pd", "Cu", "Cu", "Cu", "Cu", "Cu", "Cu", "Pd", "Pd", "Pd", "Pd", "Pd", "Pd", "Cu", "Cu", "Cu", "Cu", "Cu", "Cu", "Pd", "Pd", "Pd", "Pd", "Pd", "Pd", "Cu", "Cu", "Cu", "Cu", "Cu", "Cu", "Pd", "Pd", "Pd", "Pd", "Pd", "Pd", "Cu", "Cu", "Cu", "Cu", "Cu", "Cu"], "positions_angstrom": [[-3.896, 3.898, 5.688], [-3.896, 7.795, 5.688], [-7.793, 3.898, 5.688], [0.001, 3.898, 5.688], [0.001, 7.795, 5.688], [-1.949, 5.846, 5.5], [-1.949, 9.743, 5.5], [-5.846, 5.846, 5.5], [1.948, 5.846, 5.5], [-1.949, 1.948, 5.5], [-1.947, 5.846, 7.4], [-1.947, 9.743, 7.4], [-5.844, 5.846, 7.4], [1.95, 5.846, 7.4], [-1.947, 1.949, 7.4], [-3.897, 5.846, 7.446], [-3.897, 9.743, 7.446], [0.0, 1.949, 7.446], [0.0, 5.846, 7.446], [-3.897, 1.949, 7.446], [-1.947, 3.897, 7.447], [-1.947, 7.794, 7.447], [-5.844, 3.897, 7.447], [-5.844, 7.794, 7.447], [1.95, 7.794, 7.447], [-3.897, 3.897, 9.417], [-3.897, 7.794, 9.417], [0.0, 0.0, 9.417], [0.0, 3.897, 9.417], [0.0, 7.794, 9.417], [-1.949, 5.846, 9.417], [-1.949, 9.743, 9.417], [-5.846, 5.846, 9.417], [1.948, 5.846, 9.417], [-1.949, 1.948, 9.417], [-1.939, 5.844, 11.321], [-1.94, 9.747, 11.334], [-5.843, 5.848, 11.331], [1.945, 5.846, 11.335], [-1.956, 1.955, 11.322], [-3.891, 5.844, 11.378], [-3.895, 9.744, 11.416], [-0.003, 1.954, 11.386], [-0.006, 5.857, 11.32], [-3.891, 1.941, 11.314], [-1.947, 3.898, 11.352], [-1.954, 7.796, 11.387], [-5.847, 3.902, 11.354], [1.953, 3.896, 11.351], [1.958, 7.795, 11.382], [-3.894, 3.903, 13.364], [-3.896, 7.776, 13.342], [-3.893, 11.72, 13.344], [0.002, 3.904, 13.36], [0.004, 7.797, 13.35], [-1.883, 5.809, 13.326], [-1.817, 9.79, 13.312], [-5.832, 5.854, 13.329], [1.833, 5.812, 13.309], [-2.023, 1.985, 13.328], [-1.944, 5.841, 15.199], [-1.983, 9.724, 15.189], [-5.847, 5.85, 15.218], [1.99, 5.869, 15.189], [-1.943, 1.969, 15.202], [-3.886, 5.76, 15.22], [-3.89, 9.749, 15.007], [-0.002, 2.054, 15.191], [0.038, 5.77, 15.366], [-3.924, 2.046, 15.387], [-1.941, 3.904, 15.236], [-1.938, 7.78, 15.158], [-5.989, 3.912, 15.317], [2.101, 3.902, 15.325], [1.956, 7.821, 15.179], [-2.648, 9.102, 17.629], [-0.507, 13.169, 17.481], [-5.107, 10.526, 17.599], [-3.335, 14.243, 17.496], [-7.77, 11.762, 17.576], [-5.828, 15.645, 17.485], [-2.706, 11.706, 17.296], [-5.036, 7.904, 17.295], [-5.554, 13.032, 17.71], [-7.493, 9.208, 17.354], [-8.072, 14.306, 17.355], [-9.985, 10.494, 17.686], [-1.566, 11.135, 19.521], [-3.62, 7.256, 19.606], [-4.102, 12.405, 19.609], [-6.168, 8.529, 19.513], [-6.849, 13.779, 19.644], [-8.676, 9.792, 19.637], [-3.887, 9.82, 19.684], [-1.912, 13.719, 19.561], [-6.454, 11.156, 19.644], [-4.546, 14.99, 19.619], [-9.072, 12.384, 19.652], [-7.094, 16.351, 19.613], [-2.47, 9.376, 21.714], [-0.522, 13.272, 21.714], [-5.068, 10.674, 21.714], [-3.12, 14.572, 21.714], [-7.666, 11.974, 21.714], [-5.718, 15.871, 21.714], [-2.795, 11.974, 21.714], [-4.744, 8.076, 21.714], [-5.393, 13.272, 21.714], [-7.342, 9.375, 21.714], [-7.991, 14.572, 21.714], [-9.94, 10.674, 21.714], [-1.496, 11.324, 23.811], [-3.444, 7.427, 23.811], [-4.094, 12.623, 23.811], [-6.042, 8.726, 23.811], [-6.692, 13.922, 23.811], [-8.641, 10.025, 23.811], [-3.769, 10.025, 23.811], [-1.821, 13.922, 23.811], [-6.367, 11.324, 23.811], [-4.419, 15.221, 23.811], [-8.965, 12.623, 23.811], [-7.017, 16.52, 23.811]]}, "run_times": ["search of a film's placings with PET-MAD (123 atoms): 84 s on 16 vCPUs (AMD EPYC).", "r²SCAN+rVV10 relaxation of a slab, 5 runs (48 to 123 atoms): 57 to 464 s each on 16 vCPUs (AMD EPYC).", "r²SCAN+rVV10 levels of a slab (123 atoms): 212 s on 16 vCPUs (Intel Xeon)."]}